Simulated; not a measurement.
{"series": "I on C's site in different crystals", "what_changes": "the host, in order of its band gap", "about": "These values are gathered from the members' own records, and the series may have further members that aren't given here. A pair of members is compared in the methods that have both. The methods disagree on it if two put it in opposite orders, each by more than any stated margin, and it's otherwise too close to tell if one is within that margin. Signs are counted likewise. A percentage is null where the mean size is within the margin. Agreement between methods doesn't show that they're right.", "quantities": [{"quantity": "the donor level, at which it stops being positive, in eV below the conduction-band bottom", "methods_and_checks": ["Each member is one guest atom in a supercell at one k-point, corrected for the cell's size, and usually by a larger cell in r²SCAN, which in narrow gaps has four. With VASP its structures were searched for in PBEsol and relaxed in r²SCAN, with rVV10 where that is named. The hybrids HSE06 and DD-RSH-CAM, in our DFT code, start mainly from those and from each other's, and r²SCAN's levels are set against HSE06's band edges, so the three aren't independent. Spin–orbit coupling is left out. Where an element has several sites, members may be on different ones. A value that isn't settled is left out, and the members' own records have further doubts. On 104 measured levels r²SCAN was 14% of the gap off on average, which passed our mark. It missed on 3d metals on a site and in Ge. On 105 measured levels HSE06 was 13% of the gap off on average, which passed our mark. It missed on 3d metals on a site, on interstitials and in Ge. On 98 measured levels DD-RSH-CAM was 16% of the gap off on average, which passed our mark. It missed on 3d metals on a site, on interstitials, in Ge, on single acceptors, on interstitial hydrogen and on 3d metals. The tests of the method as it's run here weren't blind: the calculation, and our rules for which values count, were refined after results on those cases had been seen, though nothing was fitted to them. In earlier blind tests against measurement, all three passed our mark on hydrogen and missed it on single donors, and r²SCAN passed it on 3d metals and missed it on single acceptors. A level in the gap is never negative, so the tally of signs says nothing here."], "members": [{"member": "SiC (F-43m)", "note": "A hydrogen-like model gives it in each method.", "r²SCAN": 0.04, "HSE06": 0.04, "DD-RSH-CAM": 0.04}, {"member": "C (Fd-3m)", "r²SCAN": 1.96, "HSE06": 1.91, "DD-RSH-CAM": 2.01}], "agreement": {"margin": 0.05, "all methods": {"on_each_member's_sign": {"agree": 1, "disagree": 0, "too_close_to_tell": 1}, "on_each_pair's_order": {"agree": 1, "disagree": 0}}, "HSE06 against r²SCAN": {"on_each_member's_sign": {"agree": 1, "disagree": 0, "too_close_to_tell": 1}, "on_each_pair's_order": {"agree": 1, "disagree": 0}, "mean_difference": -0.025, "mean_absolute_difference_as_percent_of_the_mean_size": 2.5, "mean_absolute_difference_in_changes_between_members_as_percent_of_their_mean_size": 2.6}, "DD-RSH-CAM against r²SCAN": {"on_each_member's_sign": {"agree": 1, "disagree": 0, "too_close_to_tell": 1}, "on_each_pair's_order": {"agree": 1, "disagree": 0}, "mean_difference": 0.025, "mean_absolute_difference_as_percent_of_the_mean_size": 2.5, "mean_absolute_difference_in_changes_between_members_as_percent_of_their_mean_size": 2.6}}}, {"quantity": "the acceptor level, at which it turns negative, in eV above the valence-band top", "methods_and_checks": ["Each member is one guest atom in a supercell at one k-point, corrected for the cell's size, and usually by a larger cell in r²SCAN, which in narrow gaps has four. With VASP its structures were searched for in PBEsol and relaxed in r²SCAN, with rVV10 where that is named. The hybrids HSE06 and DD-RSH-CAM, in our DFT code, start mainly from those and from each other's, and r²SCAN's levels are set against HSE06's band edges, so the three aren't independent. Spin–orbit coupling is left out. Where an element has several sites, members may be on different ones. A value that isn't settled is left out, and the members' own records have further doubts. On 104 measured levels r²SCAN was 14% of the gap off on average, which passed our mark. It missed on 3d metals on a site and in Ge. On 105 measured levels HSE06 was 13% of the gap off on average, which passed our mark. It missed on 3d metals on a site, on interstitials and in Ge. On 98 measured levels DD-RSH-CAM was 16% of the gap off on average, which passed our mark. It missed on 3d metals on a site, on interstitials, in Ge, on single acceptors, on interstitial hydrogen and on 3d metals. The tests of the method as it's run here weren't blind: the calculation, and our rules for which values count, were refined after results on those cases had been seen, though nothing was fitted to them. In earlier blind tests against measurement, all three passed our mark on hydrogen and missed it on single donors, and r²SCAN passed it on 3d metals and missed it on single acceptors. A level in the gap is never negative, so the tally of signs says nothing here."], "members": [{"member": "SiC (F-43m)", "note": "None is counted, though there may be one, in each method."}, {"member": "SiC (P6_3mc)", "note": "It isn't settled in r²SCAN.", "HSE06": 2.75, "DD-RSH-CAM": 2.89}, {"member": "C (Fd-3m)", "r²SCAN": 3.5, "HSE06": 3.56, "DD-RSH-CAM": 3.72}], "agreement": {"margin": 0.05, "all methods": {"on_each_member's_sign": {"agree": 2, "disagree": 0}, "on_each_pair's_order": {"agree": 1, "disagree": 0}}, "DD-RSH-CAM against HSE06": {"on_each_member's_sign": {"agree": 2, "disagree": 0}, "on_each_pair's_order": {"agree": 1, "disagree": 0}, "mean_difference": 0.15, "mean_absolute_difference_as_percent_of_the_mean_size": 4.8, "mean_absolute_difference_in_changes_between_members_as_percent_of_their_mean_size": 2.5}}}, {"quantity": "formation energy from the elements at 0 K, with the Fermi level in mid-gap, in eV", "methods_and_checks": ["The guest comes from its element at 0 K, and any atom that it replaces returns to its own, so no compound limits their chemical potentials. The Fermi level is in the middle of HSE06's gap, and each method has its own lowest charge there. The elements have r²SCAN's structures and magnetic orders in each method, but for weak moments and moves worth under 0.05 eV, and any change that r²SCAN found in a larger supercell is added in each. Unless it's noted otherwise, the r²SCAN and rev-vdW-DF2 values are VASP's, shifted by our DFT code's difference from it on single points in r²SCAN. The HSE06 value comes from the same code and supercells as its levels, with no dispersion forces. The rev-vdW-DF2 value comes from single points in VASP on r²SCAN's structures and spins, at each charge within 0.5 eV of the lowest in r²SCAN. HSE06's and rev-vdW-DF2's formation energies haven't been checked against measurements."], "members": [{"member": "SiC (F-43m)", "r²SCAN": 7.76, "HSE06": 7.61, "rev-vdW-DF2": 7.6}, {"member": "C (Fd-3m)", "r²SCAN": 23.42, "HSE06": 23.09, "rev-vdW-DF2": 22.72}], "agreement": {"margin": 0.1, "all methods": {"on_each_member's_sign": {"agree": 2, "disagree": 0}, "on_each_pair's_order": {"agree": 1, "disagree": 0}}, "HSE06 against r²SCAN": {"on_each_member's_sign": {"agree": 2, "disagree": 0}, "on_each_pair's_order": {"agree": 1, "disagree": 0}, "mean_difference": -0.24, "mean_absolute_difference_as_percent_of_the_mean_size": 1.5, "mean_absolute_difference_in_changes_between_members_as_percent_of_their_mean_size": 1.1}, "rev-vdW-DF2 against r²SCAN": {"on_each_member's_sign": {"agree": 2, "disagree": 0}, "on_each_pair's_order": {"agree": 1, "disagree": 0}, "mean_difference": -0.43, "mean_absolute_difference_as_percent_of_the_mean_size": 2.8, "mean_absolute_difference_in_changes_between_members_as_percent_of_their_mean_size": 3.4}}}]}